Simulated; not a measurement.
{"formula": "TiCo2", "space_group": "Fd-3m", "property": "Raman spectrum", "method": {"name": "harmonic modes at Γ, from force constants by displacements in r²SCAN", "program": "The DFT code, with our own scripts for the modes and their symmetries", "known_error": "In our tests on 8 metals, half of 23 measured Raman lines were met within 2.1%, but three were 13 to 15% off."}, "notes": ["The lines' areas aren't calculated.", "Scattering by magnons is left out.", "The k-points can move a metal's low modes far: in our tests a denser mesh raised one by half in one metal, and made a large imaginary one real in another.", "The remaining notes are on the crystal's structure and ground state.", "r²SCAN puts the magnetic metals Cr, Fe and Co too low in energy beside many of their compounds, so one that has been made can seem unstable, most of all where that element is among its competing phases.", "r²SCAN can give a metal moments that are too large, or that the real one lacks, and can choose the wrong order."], "caution": "Some of these results are doubtful; see the notes after them.", "values": {"lines_allowed_by_symmetry": 1, "strongest_line_cm-1": 183, "strongest_line_percent_of_area": null, "strongest_line_efficiency_1e-9_per_cm_per_sr": null, "total_efficiency_1e-9_per_cm_per_sr": null, "lines": [{"frequency_cm-1": 183, "symmetry": "T2g", "kinetic_energy_and_motion": "Ti 100%"}], "optical_modes_by_where_symmetry_allows_them": {"Raman": "T2g", "infrared": "2T1u", "neither Raman nor infrared": "A2u + Eu + T2u"}}, "structure": {"origin_choice": 2, "cell": {"a": 6.688}, "sites": [["Ti", "8a", 0.125, 0.125, 0.125], ["Co", "16d", 0.5, 0.5, 0.5]], "relaxed_in": "r²SCAN", "starting_structure": "a measured one from the Crystallography Open Database"}, "ground_state": {"method": "r²SCAN", "program": "dft", "energy_above_hull_meV_per_atom": 48, "magnetic_order": "ferrimagnetic"}, "notes_on_the_results": {"notes": ["In r²SCAN the crystal has no gap, so any laser would be in resonance.", "A separate calculation of its harmonic spectrum, by frozen waves, found no imaginary mode at its own wavevectors."]}, "run_times": {"this_property": ["r²SCAN finite-difference Γ-point phonons with their ground state (6 atoms, 11×11×11 k-mesh, spin-polarised): 1.7 min on 16 vCPUs (Intel Xeon)."]}}